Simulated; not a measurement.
{"formula": "Ga2TeSeS", "space_group": "Cc", "property": "spin–orbit splittings at the band edges", "method": {"name": "r²SCAN with spin–orbit coupling", "program": "dft", "known_error": "In our tests on 11 semiconductors with no atom heavier than tellurium, r²SCAN's split-off energies were typically 5% under the measured ones (in Carrier and Wei, arXiv:cond-mat/0403409), while its gaps are usually too narrow, and its spin splittings have had only one test against measurement (Sakano et al., arXiv:1205.3005)."}, "notes": ["The bands, and so the gap, were made self-consistent with spin–orbit coupling, with no atom moved.", "Coordinates of k are in the reciprocal axes of the conventional cell.", "The remaining notes are on the crystal's structure and ground state.", "Without spin–orbit coupling, a narrow gap in r²SCAN+rVV10 of a compound of Sb, Te, Hg or Tl can be too wide as well as too narrow."], "structure": {"cell": {"a": 11.763, "b": 6.815, "c": 7.263, "beta": 119.81}, "sites": [["Ga", "4a", 0, 0.0786, 0], ["Ga", "4a", 0.1585, 0.4209, 0.4752], ["Te", "4a", 0.2207, 0.0904, 0.6556], ["Se", "4a", 0.366, 0.3959, 0.1117], ["S", "4a", 0.0358, 0.4128, 0.103]], "relaxed_in": "r²SCAN+rVV10", "starting_structure": "a calculated one from the Open Quantum Materials Database"}, "values": {"r²SCAN_gap_without_the_coupling_eV": 0.74, "r²SCAN_gap_with_the_coupling_eV": 0.71, "valence_top_at": "near k = (0.01, 0.21, 0)", "conduction_bottom_at": "near k = (0.03, 0, −0.02)", "valence_spin_splitting_meV": 57, "conduction_spin_splitting_meV": 34, "conduction_spin_splitting_coefficient_α_eV_Å": 0.96}, "ground_state": {"method": "r²SCAN+rVV10", "program": "dft", "energy_above_hull_meV_per_atom": 62, "magnetic_order": "none"}, "notes_on_the_results": {"notes": ["Without the coupling, neither edge is a threefold level that lies clear of the other bands, so no split-off energy is given.", "Spins at the valence edge: the band's two branches lie 57 meV apart. The edge lies 0.194 Å⁻¹ from Γ, where time reversal makes them meet, and 39 meV higher than the band there. Near Γ they part by 2αk, with α of 0.79 eV Å roughly along [0 0 1], 0.28 along [0 1 0], and next to nothing at right angles to both. But the edge lies in a direction in which they part far less, so it has been moved by something else, and no linear coefficient describes it.", "Spins at the conduction edge: the band's two branches lie 34 meV apart. The edge lies 0.020 Å⁻¹ from Γ, where time reversal makes them meet, and 6.3 meV lower than the band there. Near Γ they part by 2αk, with a linear coefficient α of 0.96 eV Å roughly along [0 0 1], 0.35 along [0 1 0], and next to nothing at right angles to both. The spins mix Rashba's pattern with Dresselhaus's. Their component along any one axis makes up at most 89% of their squared length, with each direction of k weighted by its splitting squared. Rashba's pattern makes up 78% of the spins' squared length, with the same weights."]}, "run_times": {"this_property": ["r²SCAN single point, 2 runs (10 atoms): 17 s (48 k-points) and 2.4 min (160 k-points) on 4 vCPUs (Intel Xeon).", "r²SCAN single point with band energies (10 atoms, 96 k-points, bands at 149 k-points): 28 s on 16 vCPUs (Intel Xeon).", "r²SCAN single point with band energies (10 atoms, 96 k-points, bands at 14 k-points): 27 s on 4 vCPUs (Intel Xeon).", "r²SCAN+SOC single point with band energies (10 atoms, 60 k-points, with a search for the band edges over many further k-points): 86 s on 16 vCPUs (Intel Xeon).", "Together these used 43 vCPU-minutes."]}}